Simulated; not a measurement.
{"formula": "YRuO3", "space_group": "Pnma", "property": "electric field gradients and quadrupole couplings", "method": {"name": "r²SCAN", "program": "dft", "known_error": "In our tests on 74 crystals, none a known magnet or with a U, 83 quadrupole couplings lay typically 10% from the measured ones, but small ones can be far off, and in four salts with nearly degenerate d orbitals Fe's Mössbauer splittings were mostly 1.6 to 3 times too large."}, "notes": ["The gradients are for atoms at rest. Vzz is the tensor's principal value of largest size. A coupling is the size of eQVzz/h, for the isotope's tabulated quadrupole moment Q (Stone, IAEA, INDC(NDS)-0833, 2021). A site's number counts its element's sites in the structure's order.", "The gradients are those of the magnetic state, whose order, uneven filling of the orbitals or slight distortion can give a site a gradient or an asymmetry that the structure's symmetry forbids. Where it makes a site's atoms differ, the largest is given. An NQR line leaves out the hyperfine field of that order, which would split it.", "The remaining notes are on the crystal's structure and ground state.", "r²SCAN can choose the wrong magnetic order, or give one to a crystal that really has none."], "caution": "The crystal's structure or ground state is in some doubt; see the notes after the results.", "structure": {"cell": {"a": 5.897, "b": 7.504, "c": 5.168}, "sites": [["Y", "4c", 0.0809, 0.25, 0.4678], ["Ru", "4a", 0, 0, 0], ["O", "4c", 0.4403, 0.25, 0.6303], ["O", "8d", 0.1877, 0.5583, 0.6774]], "relaxed_in": "r²SCAN", "starting_structure": "a calculated one from the Materials Cloud three-dimensional crystals database, as copied in the data set Massive Atomic Diversity"}, "values": {"sites": {"Y": {"Vzz_1e21_V_per_m2": -8.54, "asymmetry": 0.16}, "Ru": {"Vzz_1e21_V_per_m2": -11.9, "asymmetry": 0.64, "isotope": "101Ru", "quadrupole_coupling_size_MHz": 133, "highest_NQR_line_MHz": 37.3}, "O1": {"Vzz_1e21_V_per_m2": 6.5, "asymmetry": 0.5, "Vzz_axis": "along b", "isotope": "17O", "quadrupole_coupling_size_MHz": 4.02, "highest_NQR_line_MHz": 1.15}, "O2": {"Vzz_1e21_V_per_m2": 8.16, "asymmetry": 0.26, "Vzz_axis": "at 20° to its shortest bond (to Ru)", "isotope": "17O", "quadrupole_coupling_size_MHz": 5.05, "highest_NQR_line_MHz": 1.49}}}, "ground_state": {"method": "r²SCAN", "program": "dft", "energy_above_hull_meV_per_atom": 76, "magnetic_order": "antiferromagnetic"}, "notes_on_the_results": {"notes": ["By Löwdin's projections, O1's p orbital along the axis of Vzz holds 1.55 electrons, and the two across it 1.70 each on average; O2's p orbital along the axis of Vzz holds 1.54 electrons, and the two across it 1.72 each on average. These counts move charge from anions to cations, so they compare only between sites with like neighbours, and to about 0.03 electron. So small an imbalance says little about the gradient.", "The remaining notes are on the crystal's structure and ground state.", "Without a U, the gap in r²SCAN of a compound with moments on an open d shell can be several times too narrow.", "The ground state leaves out spin–orbit coupling, which is strong on Ru, and can change or remove the moments, and with them the order and any gap."]}, "run_times": {"this_property": ["r²SCAN single point with electric field gradients (20 atoms, 480 k-points, spin-polarised): 54 s on 16 vCPUs (AMD EPYC).", "r²SCAN single point (20 atoms, 480 k-points, spin-polarised): 49 s on 16 vCPUs (AMD EPYC).", "Together these used 27 vCPU-minutes."]}}